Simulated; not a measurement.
{"formula": "Fe12Ge3As2", "space_group": "R32", "property": "magnetic ground state among collinear orders", "method": {"name": "r²SCAN", "program": "dft", "known_error": "On metals of V to Ni other than oxides and halides in our tests, it told rightly whether a magnet has a net moment or is an antiferromagnet in 82 of 96, made strong magnets' net moments 14% too large on average, and gave moments to 13 of 22 that have no magnetic order. Its competing phases and elements may have used any of our builds. Put on one zero, their energies agreed within 0.13 meV per atom in nine of ten, but about one magnetic run in fifty ended in another state."}, "notes": ["The moments are spins alone, and a site's is that within a sphere whose radius is about 0.4 of its atom's shortest bond.", "A label such as Fe1 counts that element's sites, in the structure's order.", "Moments that are too large can reverse the polarisation's sign, as they do in iron.", "r²SCAN puts the magnetic metals Cr, Fe and Co too low in energy beside many of their compounds, so one that has been made can seem unstable, most of all where that element is among its competing phases.", "In our tests r²SCAN made most magnetic metals' net moments too large, a few by over half. A weak moment can be several times too large, and even a large one may not be real."], "caution": "Some of these results are doubtful; see the notes after them.", "values": {"magnetic_order": "ferromagnetic", "kind_of_order_is_decided_in_this_method": true, "net_moment_μB_per_formula_unit": 32.4, "magnetisation_T": 1.71, "site_moments_μB": {"Fe1": 2.27, "Fe2": 2.64, "Fe3": 2.97, "Fe4": 2.82, "Ge": -0.07}, "spin_polarisation_at_fermi_level_percent": -42, "list_of_orders": [{"order": "parallel spins", "energy_meV_per_magnetic_atom": 0}, {"order": "spins opposed in none of the Fe2–Fe3 pairs at 2.49 Å, none of the Fe4–Fe4 pairs at 2.54 Å, none of the Fe3–Fe4 pairs at 2.56 Å and all of the Fe1–Fe4 pairs at 2.63 Å", "energy_meV_per_magnetic_atom": 48}, {"order": "spins opposed in none of the Fe2–Fe3 pairs at 2.49 Å, 1/3 of the Fe4–Fe4 pairs at 2.54 Å, none of the Fe3–Fe4 pairs at 2.56 Å and half of the Fe1–Fe4 pairs at 2.63 Å", "energy_meV_per_magnetic_atom": 68}, {"order": "spins opposed in all of the Fe2–Fe3 pairs at 2.49 Å, none of the Fe4–Fe4 pairs at 2.54 Å, none of the Fe3–Fe4 pairs at 2.56 Å and none of the Fe1–Fe4 pairs at 2.63 Å", "energy_meV_per_magnetic_atom": 162}]}, "structure": {"cell": {"a": 7.003, "c": 15.608}, "sites": [["Fe", "3a", 0, 0, 0], ["Fe", "6c", 0, 0, 0.3816], ["Fe", "9e", 0.7614, 0, 0.5], ["Fe", "18f", 0.0204, 0.3227, 0.7471], ["Ge", "9d", 0.654, 0, 0], ["As", "6c", 0, 0, 0.1566]], "relaxed_in": "r²SCAN", "starting_structure": "a calculated one from the Alexandria database"}, "ground_state": {"method": "r²SCAN", "program": "dft", "energy_above_hull_meV_per_atom": 86}, "notes_on_the_results": {"notes": ["By their coarse meshes of k-points, the list's energies can be several meV off.", "The polarisation is averaged over about 0.1 eV, and is negative since it favours the minority spin.", "This is the lowest state found from 18 collinear starts. The list's distances and energies, per Fe, are from rougher runs with fewer k-points, on the structure relaxed from parallel spins. With the two compared states relaxed and with the full k-points, the best other state lies 26 meV per Fe higher. The list leaves out further states, from +82 up.", "The best other state, which lay at +48 meV per Fe in the rougher runs, has relaxed into a structure that differs from the ground state's by a strain of up to 3.3% and shifts of up to 0.29 Å. A start with parallel spins that is relaxed from there reaches no clearly lower form."]}}